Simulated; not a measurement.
{"formula": "Cs2RbMoBr6", "space_group": "Fm-3m", "property": "band gap", "method": {"name": "HSE06, without phonons or spin–orbit coupling", "program": "dft", "known_error": "In our one test on a magnet of a 4d or 5d metal HSE06's gap was about 2 eV wider than the measured one, and in 44 magnetic insulators of 3d metals it missed by 0.7 eV on average."}, "notes": ["Whether the gap is direct is judged in the zone of the magnetic cell, which is twice as large as the crystal's primitive cell and folds its bands.", "Excitations within a partly filled d shell can absorb light far below this gap.", "An atomic sphere holds only a third to three quarters of a 4d or 5d ion's spin.", "The remaining notes are on the crystal's structure and ground state.", "r²SCAN+U+rVV10 can choose the wrong magnetic order, or give one to a crystal that really has none."], "caution": "The crystal's structure or ground state is in some doubt; see the notes after the results.", "values": {"band_gap_eV": 3.51, "gap_type": "indirect, but nearly direct", "least_direct_gap_eV": 3.53, "sizes_of_the_largest_moments_within_atomic_spheres_μB": {"Mo": 2.23}}, "structure": {"cell": {"a": 11.518}, "sites": [["Cs", "8c", 0.25, 0.25, 0.25], ["Rb", "4a", 0, 0, 0], ["Mo", "4b", 0.5, 0.5, 0.5], ["Br", "24e", 0.2736, 0, 0]], "relaxed_in": "r²SCAN+U+rVV10 (U = 2.7 eV on Mo)", "starting_structure": "a calculated one from the Alexandria database"}, "ground_state": {"method": "r²SCAN+U+rVV10", "program": "dft", "energy_above_hull_meV_per_atom": 35, "band_gap_eV": 3.38, "magnetic_order": "antiferromagnetic"}, "notes_on_the_results": {"notes": ["The remaining notes are on the crystal's structure and ground state.", "The spins lie 8.1 Å or more apart and hardly couple, so they would be paramagnetic at all but the lowest temperatures.", "The gap in r²SCAN+U+rVV10 may be too narrow, but a U on Mo or W can also open a gap in a crystal that is really a metal."]}, "run_times": {"this_property": ["HSE06 single point with band energies (20 atoms, 8 k-points, bands at 3 k-points, spin-polarised): 40 s on 16 vCPUs (Intel Xeon).", "PBEsol+U single point (20 atoms, 4 k-points, spin-polarised): 14 s on 4 vCPUs (Intel Xeon).", "HSE06 single point (20 atoms, 8 k-points, spin-polarised): 11 s on 16 vCPUs (AMD EPYC).", "Together these used 15 vCPU-minutes."]}}